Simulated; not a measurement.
{"formula": "YSeF", "space_group": "Cmcm", "property": "infrared spectrum", "method": {"name": "r²SCAN, from the harmonic vibrations at Γ and the Born charges", "program": "dft", "known_error": "In our tests of r²SCAN on 200 measured infrared and Raman lines of 41 crystals, half of the frequencies were within 1.6% and nine in ten within 7%, soft ones worst, but no intensity was compared with a measurement."}, "notes": ["By symmetry, the optical modes are 3Ag + 3B1g + 3B3g, seen in Raman spectra alone; and 2B1u + 2B2u + 2B3u, seen in infrared spectra alone.", "Only a few kinds of bond are examined in naming a mode's motion, so it may also stretch others.", "The lines are at their harmonic, transverse frequencies. Stability away from Γ wasn't calculated. Intensities are areas, averaged over directions and for a mole of the formula as it's written. A relative one has the largest as 100, and is null where symmetry forbids the line. Brackets give the direction of the field that is absorbed. Only the main shares of the kinetic energy are given.", "The remaining notes are on the crystal's structure and ground state.", "The gap in r²SCAN is typically 20 to 30% too narrow, by our tests."], "structure": {"cell": {"a": 5.604, "b": 11.467, "c": 4.092}, "sites": [["Y", "4c", 0, 0.1457, 0.25], ["Se", "4c", 0, 0.6685, 0.25], ["F", "4c", 0, 0.9425, 0.25]], "relaxed_in": "r²SCAN", "starting_structure": "a calculated one from the Materials Project"}, "values": {"infrared_active_lines": 6, "strongest_line_cm-1": 191, "its_intensity_km_per_mol": 418, "total_intensity_km_per_mol": 1192, "highest_polar_longitudinal_frequency_cm-1": 411, "lines": [{"frequency_cm-1": 68, "symmetry": "B1g", "relative_intensity": null, "raman_active": true, "kinetic_energy": "F 84%"}, {"frequency_cm-1": 98, "symmetry": "B3g", "relative_intensity": null, "raman_active": true, "kinetic_energy": "Se 84%, Y 15%"}, {"frequency_cm-1": 109, "symmetry": "B1g", "relative_intensity": null, "raman_active": true, "kinetic_energy": "Y 67%, Se 18%, F 15%"}, {"frequency_cm-1": 110, "symmetry": "B1u (∥ c)", "relative_intensity": 19, "raman_active": false, "kinetic_energy": "Se 58%, Y 37%"}, {"frequency_cm-1": 123, "symmetry": "Ag", "relative_intensity": null, "raman_active": true, "kinetic_energy": "Se 93%"}, {"frequency_cm-1": 142, "symmetry": "B3g", "relative_intensity": null, "raman_active": true, "kinetic_energy": "Y 83%, Se 16%"}, {"frequency_cm-1": 158, "symmetry": "B2u (∥ b)", "relative_intensity": 23, "raman_active": false, "kinetic_energy": "Se 54%, Y 46%"}, {"frequency_cm-1": 177, "symmetry": "B3u (∥ a)", "relative_intensity": 9, "raman_active": false, "kinetic_energy": "F 90%"}, {"frequency_cm-1": 191, "symmetry": "B3u (∥ a)", "relative_intensity": 100, "raman_active": false, "kinetic_energy": "Se 51%, Y 49%"}, {"frequency_cm-1": 206, "symmetry": "B1g", "relative_intensity": null, "raman_active": true, "kinetic_energy": "Se 76%, Y 24%"}, {"frequency_cm-1": 214, "symmetry": "Ag", "relative_intensity": null, "raman_active": true, "kinetic_energy": "Y 94%"}, {"frequency_cm-1": 306, "symmetry": "B1u (∥ c)", "relative_intensity": 68, "raman_active": false, "kinetic_energy": "F 84%, Y 16%", "motion": "stretches Y–F"}, {"frequency_cm-1": 318, "symmetry": "B2u (∥ b)", "relative_intensity": 66, "raman_active": false, "kinetic_energy": "F 90%", "motion": "stretches Y–F"}, {"frequency_cm-1": 359, "symmetry": "Ag", "relative_intensity": null, "raman_active": true, "kinetic_energy": "F 99%", "motion": "stretches Y–F"}, {"frequency_cm-1": 466, "symmetry": "B3g", "relative_intensity": null, "raman_active": true, "kinetic_energy": "F 98%", "motion": "stretches Y–F"}]}, "ground_state": {"method": "r²SCAN", "program": "dft", "energy_above_hull_meV_per_atom": 12, "magnetic_order": "none"}, "notes_on_the_results": {"notes": ["The Born charges, as means over directions and each element's atoms, are 3.88 for Y, −2.22 for Se and −1.66 for F. A line's dipole needn't follow from the mean Born charges, since their principal values run from −3.70 to −1.15 for Se and from −2.14 to −0.97 for F.", "The remaining notes are on the crystal's structure and ground state.", "The crystal's relaxation began in space group Pnma with 12 atoms in the primitive cell, and ended within 0.03 Å of the higher symmetry of space group Cmcm."]}, "run_times": {"this_property": ["r²SCAN DFPT Γ-point phonons, permittivity and Born charges with their ground state (6 atoms, 64 k-points, further k-points of its own for the field's response): 1.9 min on 4 vCPUs (Intel Xeon Platinum 8259CL)."]}}